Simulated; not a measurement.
{"formula": "Ca5V3O13", "space_group": "P6_3/m", "property": "vacancy", "of": {"defect": "O vacancy", "charge": 0}, "method": {"name": "r²SCAN supercell, relaxed in a fixed cell", "program": "dft", "known_error": "In 25 pure metals the vacancy's energy was 0.3 eV from the measured one on average and up to 1.1 eV off, and O's in twelve oxides 0.8 eV and up to 1.9; no alloy or metallic compound was checked, and of magnetic compounds only two oxides, whose O vacancies were 0.3 and 0.9 eV too high."}, "notes": ["Only the neutral defect was calculated, though in a crystal with a gap a charged one may cost less.", "An element's sites are numbered in the order in which the structure lists them.", "The remaining notes are on the crystal's structure and ground state.", "Where the moments lie on non-metals, the gap in r²SCAN can be far narrower than a hybrid functional's.", "r²SCAN can choose the wrong magnetic order, or give one to a crystal that really has none."], "caution": "Some of these results are doubtful; see the notes after them.", "values": {"formation_energy_with_its_atom_put_in_its_element_eV": null, "element_as": null, "change_of_net_moment_muB": null}, "structure": {"cell": {"a": 9.872, "c": 6.879}, "sites": [["Ca", "4f", "1/3", "2/3", 0.0027], ["Ca", "6h", 0.2534, 0.0135, 0.25], ["V", "6h", 0.4037, 0.3733, 0.25], ["O", "2a", 0, 0, 0.25], ["O", "6h", 0.1649, 0.6642, 0.25], ["O", "6h", 0.5313, 0.1369, 0.25], ["O", "12i", 0.0884, 0.3396, 0.5545]], "relaxed_in": "r²SCAN", "starting_structure": "a calculated one from the Materials Project"}, "ground_state": {"method": "r²SCAN", "program": "dft", "energy_above_hull_meV_per_atom": 9, "magnetic_order": "antiferromagnetic"}, "notes_on_the_results": {"notes": ["Those differ slightly, which adds to the error of any difference between the runs, and can by itself fail a check.", "Its energy isn't settled. The relaxation of one of its forms didn't finish, and that may lie lower than the rest. It changes the moments of atoms over 5.2 Å away by up to 0.4 μB, so the supercell has left the crystal's magnetic state. In a supercell of 126 atoms that repeats every 12.0 Å, the calculation gave −0.09 eV for the vacancy on O1, against O₂ molecules. A lone vacancy's energy in this crystal may be very different, so nothing here counts as a value. A learned potential (PET-OMat) finds the crystal itself ready to distort, which may be its own error, so DFT started from the undistorted crystal. Other minima weren't looked for, and one may be lower.", "The remaining notes are on the crystal's structure and ground state.", "The crystal's relaxation began in space group P6_3 with 42 atoms in the primitive cell, and ended within 0.03 Å of the higher symmetry of space group P6_3/m."]}, "run_times": {"this_property": ["The learned potential PET-OMat, relaxations of a supercell with a vacancy (125 atoms, 4 defect positions): 4.7 min on 16 vCPUs (Intel Xeon).", "r²SCAN relaxation in a fixed cell, 2 runs (125 atoms, 4 k-points, spin-polarised): 12 min (16 steps) and 25 min (15 steps) on 16 vCPUs (AMD EPYC).", "r²SCAN relaxation in a fixed cell (125 atoms, 4 k-points, spin-polarised, 12 steps): 13 s on one H100 GPU.", "r²SCAN relaxation in a fixed cell (126 atoms, 4 k-points, spin-polarised, 6 steps): 85 s on 16 vCPUs (AMD EPYC).", "r²SCAN relaxation in a fixed cell, with its SCF unconverged (125 atoms, 4 k-points, spin-polarised): 14 min on 16 vCPUs (Intel Xeon).", "r²SCAN relaxation in a fixed cell, unfinished (125 atoms, 4 k-points, spin-polarised): 5.0 h on 32 vCPUs (Intel Xeon).", "r²SCAN single point (42 atoms, 81 k-points, spin-polarised): 4 s on one H100 GPU.", "r²SCAN single point (42 atoms, 12 k-points, spin-polarised): 30 s on 4 vCPUs (Intel Xeon 6975P-C).", "r²SCAN single point (125 atoms, 3×3×3 k-mesh, spin-polarised): 18 s on one H100 GPU.", "Together these used 175 vCPU-hours and 35 s of an H100.", "Its runs, timed or not, include those on the perfect crystal, but not any shared ones behind its element's energy."]}}